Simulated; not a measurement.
{"formula": "GdUH2I4", "space_group": "P-6m2", "property": "electric field gradients and quadrupole couplings", "method": {"name": "r²SCAN+rVV10", "program": "dft", "known_error": "In our tests on 74 crystals, none a known magnet or with a U, 83 quadrupole couplings lay typically 10% from the measured ones, but small ones can be far off, and in four salts with nearly degenerate d orbitals Fe's Mössbauer splittings were mostly 1.6 to 3 times too large."}, "notes": ["The gradients are for atoms at rest. Vzz is the tensor's principal value of largest size. A coupling is the size of eQVzz/h, for the isotope's tabulated quadrupole moment Q (Stone, IAEA, INDC(NDS)-0833, 2021). A site's number counts its element's sites in the structure's order.", "Spin–orbit coupling is left out, which can move the gradients at and beside Gd, U and I. In our tests it moved some heavy elements' by next to nothing, and Bi's in Bi₂Se₃ by over half.", "The gradient at Gd is less sure than the known error says: in our tests on three metals, Gd's was 0.4 to 1.6 times the measured one.", "Our tests had no ²H.", "The remaining notes are on the crystal's structure and ground state.", "A partly filled 5f shell has several states in r²SCAN, and a calculation can end in one that is up to 0.1 eV per atom above the lowest, with another gap and another ranking of the magnetic orders.", "The ground state's moments on uranium are the spins alone, without the orbital moments that spin–orbit coupling brings. The real moments on uranium, and their order, may be quite different, or they may vanish.", "r²SCAN puts the filled 5f levels of uranium too high and the empty ones too low, so the real gap may be much wider than r²SCAN's, as it was by 1.5 to 2 eV in our tests of three dioxides.", "The ground state's two gaps alone don't show whether spin–orbit coupling has inverted the bands.", "With spin–orbit coupling a gap in r²SCAN+rVV10 is usually too narrow, unless the bands are inverted, so it needn't be nearer the real one than the gap without.", "r²SCAN+rVV10 can choose the wrong magnetic order, or give one to a crystal that really has none."], "caution": "The crystal's structure or ground state is in some doubt; see the notes after the results.", "structure": {"cell": {"a": 4.056, "c": 15.498}, "sites": [["Gd", "1a", 0, 0, 0], ["U", "1b", 0, 0, 0.5], ["H", "1c", "1/3", "2/3", 0], ["H", "1f", "2/3", "1/3", 0.5], ["I", "2h", "1/3", "2/3", 0.3585], ["I", "2i", "2/3", "1/3", 0.1363]], "relaxed_in": "r²SCAN+rVV10", "starting_structure": "a calculated one from the Open Quantum Materials Database"}, "values": {"sites": {"Gd": {"Vzz_1e21_V_per_m2": 6.07, "asymmetry": 0.01, "isotope": "155Gd", "quadrupole_coupling_size_MHz": 186, "highest_NQR_line_MHz": 93.1}, "U": {"Vzz_1e21_V_per_m2": null}, "H1": {"Vzz_1e21_V_per_m2": -0.35, "asymmetry": 0.01, "isotope": "2H", "quadrupole_coupling_size_MHz": 0.024, "highest_NQR_line_MHz": 0.018}, "H2": {"Vzz_1e21_V_per_m2": -0.4, "asymmetry": 0.04, "isotope": "2H", "quadrupole_coupling_size_MHz": 0.028, "highest_NQR_line_MHz": 0.021}, "I1": {"Vzz_1e21_V_per_m2": 10.2, "asymmetry": 0.18, "Vzz_axis": "along c", "isotope": "127I", "quadrupole_coupling_size_MHz": 169, "highest_NQR_line_MHz": 50.4}, "I2": {"Vzz_1e21_V_per_m2": 7.81, "asymmetry": 0.0, "Vzz_axis": "along c", "isotope": "127I", "quadrupole_coupling_size_MHz": 130, "highest_NQR_line_MHz": 39.0}}}, "ground_state": {"method": "r²SCAN+rVV10", "program": "dft", "energy_above_hull_meV_per_atom": 1, "magnetic_order": "ferrimagnetic", "kind_of_order_is_decided_in_this_method": false}, "notes_on_the_results": {"notes": ["In 10²¹ V/m², Vzz comes out as +15.2 (asymmetry 0.06) at U. That isn't given as a value, since the f shell may be partly filled, and this calculation can't be relied on for which of its orbitals are filled.", "By Löwdin's projections, I1's p orbital along the axis of Vzz holds 1.68 electrons, and the two across it 1.73 each on average; I2's p orbital along the axis of Vzz holds 1.72 electrons, and the two across it 1.75 each on average. These counts move charge from anions to cations, so they compare only between sites with like neighbours, and to about 0.03 electron. In our tests an imbalance of under 0.2 electron followed the gradient poorly.", "The gradients are those of the magnetic state, whose order, uneven filling of the orbitals or slight distortion can give a site a gradient or an asymmetry that the structure's symmetry forbids. Where it makes a site's atoms differ, the largest is given. Vzz runs from +8.3 to +10.2 at I1. An NQR line leaves out the hyperfine field of that order, which would split it.", "The remaining notes are on the crystal's structure and ground state.", "The magnetic order is undecided, since the lowest states are too close to rank with confidence.", "In its magnetic order, a distortion shifts atoms by up to 0.02 Å, which is averaged out in the structure that is given."]}, "run_times": {"this_property": ["r²SCAN+rVV10 single point with electric field gradients (16 atoms, 200 k-points, spin-polarised): 10 min on 16 vCPUs (Intel Xeon).", "r²SCAN+rVV10 single point (16 atoms, 200 k-points, spin-polarised): 11 min on 16 vCPUs (Intel Xeon).", "Together these used 5.5 vCPU-hours."]}}